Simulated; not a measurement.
{"formula": "(NH4)2Zn2P6O18·8H2O", "space_group": "P-1", "property": "relaxed structure and formation energy", "method": {"name": "r²SCAN+rVV10", "program": "dft", "known_error": "On layered crystals in our tests, it missed measured formation enthalpies by 0.08 eV per atom and volumes by 1.9% on average. Its competing phases and elements may have used any of our builds. Put on one zero, their energies agreed within 0.13 meV per atom in nine of ten, but about one magnetic run in fifty ended in another state."}, "notes": ["The hull is built from a list of measured and predicted phases of these elements, in the same method. Most of those were relaxed by a learned potential and then loosely by DFT, which in a few left the potential's cell as it was.", "The formation energy leaves out zero-point energy, which matters with so much hydrogen, and in our tests those of compounds rich in N–H bonds lay 0.06 to 0.19 eV per atom below their measured enthalpies.", "A label such as H1 counts that element's sites, in the structure's order.", "Our list of phases has no other structure of this formula, so none was compared.", "The gap in r²SCAN+rVV10 is typically 20 to 30% too narrow, by our tests."], "structure": {"cell": {"a": 7.231, "b": 8.606, "c": 10.27, "alpha": 71.25, "beta": 75.68, "gamma": 68.48}, "sites": [["N", "2i", 0.126, 0.2104, 0.5803], ["H", "2i", 0.0276, 0.7478, 0.3937], ["H", "2i", 0.1843, 0.3046, 0.5767], ["H", "2i", 0.1651, 0.1763, 0.4874], ["H", "2i", 0.1966, 0.6597, 0.0602], ["H", "2i", 0.1857, 0.1019, 0.6558], ["H", "2i", 0.2664, 0.5434, 0.3061], ["H", "2i", 0.3394, 0.8207, 0.8087], ["H", "2i", 0.3346, 0.771, 0.0427], ["H", "2i", 0.3785, 0.8436, 0.4375], ["H", "2i", 0.3817, 0.6809, 0.2619], ["H", "2i", 0.4291, 0.78, 0.5898], ["H", "2i", 0.4874, 0.1076, 0.2847], ["Zn", "1a", 0, 0, 0], ["Zn", "1h", 0.5, 0.5, 0.5], ["P", "2i", 0.0732, 0.5284, 0.7581], ["P", "2i", 0.137, 0.1137, 0.2245], ["P", "2i", 0.3031, 0.223, 0.9321], ["O", "2i", 0.0611, -0.0045, 0.1898], ["O", "2i", 0.0535, 0.7186, 0.7613], ["O", "2i", 0.1286, 0.4921, 0.2214], ["O", "2i", 0.1758, 0.4247, 0.8967], ["O", "2i", 0.2017, 0.1251, 0.8934], ["O", "2i", 0.2408, 0.0535, 0.349], ["O", "2i", 0.2202, 0.4852, 0.6343], ["O", "2i", 0.2342, 0.76, -0.0017], ["O", "2i", 0.287, 0.1871, 0.0963], ["O", "2i", 0.3209, 0.6069, 0.3435], ["O", "2i", 0.3898, 0.8718, 0.7133], ["O", "2i", 0.4623, 0.7464, 0.5005], ["O", "2i", 0.4815, 0.7993, 0.1256]], "relaxed_in": "r²SCAN+rVV10", "before_relaxation": {"source": "a measured one from the Crystallography Open Database", "space_group": "P-1", "cell": {"a": 7.409, "b": 8.717, "c": 10.297, "alpha": 70.96, "beta": 75.18, "gamma": 68.97}, "sites": [["N", "2i", 0.1204, 0.2128, 0.58], ["H", "2i", 0.02, 0.74, 0.404], ["H", "2i", 0.14, 0.32, 0.589], ["H", "2i", 0.16, 0.166, 0.507], ["H", "2i", 0.18, 0.676, 0.061], ["H", "2i", 0.19, 0.14, 0.655], ["H", "2i", 0.3, 0.523, 0.304], ["H", "2i", 0.31, 0.85, 0.8], ["H", "2i", 0.324, 0.769, 0.039], ["H", "2i", 0.36, 0.833, 0.444], ["H", "2i", 0.4, 0.645, 0.261], ["H", "2i", 0.43, 0.775, 0.58], ["H", "2i", 0.49, 0.146, 0.275], ["Zn", "1a", 0, 0, 0], ["Zn", "1h", 0.5, 0.5, 0.5], ["P", "2i", 0.0776, 0.5275, 0.7562], ["P", "2i", 0.1252, 0.1217, 0.2242], ["P", "2i", 0.2986, 0.2229, 0.9317], ["O", "2i", 0.0501, 0.0044, 0.1904], ["O", "2i", 0.0559, 0.713, 0.7659], ["O", "2i", 0.1161, 0.4942, 0.2277], ["O", "2i", 0.1744, 0.4196, 0.8933], ["O", "2i", 0.2023, 0.1234, 0.8943], ["O", "2i", 0.2198, 0.0624, 0.3492], ["O", "2i", 0.221, 0.493, 0.6313], ["O", "2i", 0.2269, 0.7646, 0.0055], ["O", "2i", 0.2755, 0.1897, 0.0961], ["O", "2i", 0.3469, 0.5849, 0.3377], ["O", "2i", 0.4073, 0.8611, 0.7088], ["O", "2i", 0.4584, 0.7524, 0.4883], ["O", "2i", 0.4922, 0.7964, 0.1233]]}}, "values": {"formation_energy_eV_per_atom": -1.509, "energy_above_hull_meV_per_atom": 23, "cohesive_energy_eV_per_atom": 4.25, "band_gap_eV": 5.55, "gap_is_direct": false, "least_direct_gap_eV": 5.59, "density_g_per_cm3": 2.34, "volume_Å3_per_atom": 9.28, "magnetic_order": "none", "dimensions_of_bonding": 2, "is_polar": false, "nearest_neighbours_Å": {"H–O": 0.97, "N–H": 1.03, "P–O": 1.48, "Zn–O": 2.02}, "neighbours": {"N": "4 H at 1.03 Å", "H1": "1 N at 1.03 Å, facing 1 O at 2.05 Å (N–H···O 165°)", "H2, H3 and H5": "1 N at 1.03 Å, facing 1 O at 1.90 to 2.00 Å (N–H···O 151 to 164°)", "H4, H7, H9 and H12": "1 O at 0.97 to 0.98 Å, facing 1 O at 1.78 to 1.91 Å (O–H···O 160 to 170°)", "H6, H8, H10 and H11": "1 O at 0.98 to 1.00 Å, facing 1 O at 1.62 to 1.72 Å (O–H···O 163 to 178°)", "Zn1 and Zn2": "6 O at 2.02 to 2.17 Å [ZnO₆ octahedron, angles 84 to 96°]", "P1, P2 and P3": "4 O at 1.48 to 1.61 Å", "O1, O5 and O7": "1 P at 1.48 to 1.49 Å and 1 Zn at 2.02 to 2.17 Å (P–O–Zn 130 to 148°)", "O2, O4 and O9": "2 P at 1.60 to 1.61 Å (125 to 132° apart)", "O3, O6 and O13": "1 P at 1.49 Å", "O8, O10 and O12": "2 H at 0.98 to 1.00 Å (105 to 106° apart) and 1 Zn at 2.04 to 2.14 Å", "O11": "2 H at 0.97 and 0.98 Å (107° apart)"}, "lowest_mixture_of_other_formulas": [{"formula": "(NH4)2Zn(H2P2O7)2·2H2O", "space_group": "P-1", "share_of_atoms": 0.65, "formation_energy_eV_per_atom": -1.492, "structure_is_from": "the Materials Project"}, {"formula": "Zn(H2PO4)2·2H2O", "space_group": "P2_1/c", "share_of_atoms": 0.35, "formation_energy_eV_per_atom": -1.606, "structure_is_from": "the Materials Project"}], "energy_above_that_mixture_meV_per_atom": 23}, "measured": ["Measured at an unlisted temperature: a = 7.409 Å, b = 8.717 Å, c = 10.297 Å, α = 70.96°, β = 75.18° and γ = 68.97° (European Journal of Solid State Inorganic Chemistry 30, 573, 1993; COD 1007214). The relaxed volume is 3.9% smaller. In the measured cell, the relaxed fractional coordinates put every atom but H within 0.23 Å of its measured place, and every H within 0.35 Å. A measured place of H is often rough, above all where it was found with X-rays, which hardly see H and put it too near the atom that it is bonded to.", "Measured: volume 9.66 Å³/atom (diffraction)."], "notes_on_the_results": {"notes": ["DFT reaches this structure both by itself and after a learned potential has taken the relaxation's first steps. No distortion of lower symmetry was looked for, except any that an order of spins or orbitals brings, so the crystal may be unstable against one.", "Through its 6 O, Zn1 shares corners with 4 P. Through its 6 O, Zn2 shares corners with 2 P. Through its 4 O, each P shares corners with 1 Zn and 2 P (P–O–P 125 to 132°). That count leaves out N.", "The strongest bonds, judged by their lengths, form layers and separate NH₄ and H₂O groups, and the shortest contact between those is H–O at 1.62 Å. Between atoms other than H it is O–O at 2.60 Å.", "The formation energy is relative to N₂ molecules, H₂ molecules, hcp Zn, black P (measured enthalpies usually start from red P or else from white P, which lies higher) and O₂ molecules.", "The relaxed crystal is itself among the listed phases, one from the Materials Project, and the Materials Project or the COD lists a sample in its space group.", "No moments survive from a start with parallel spins.", "The band gap is indirect, from the zone-boundary point k = (0, 0.5, 0.5) to Γ. The least direct gap lies at Γ. Here k is in the reciprocal axes of the conventional cell."]}, "run_times": {"relaxation_and_ground_state": ["The learned potential PET-MAD, first guess at the structure, which DFT may not use (60 atoms): 28 s on 4 vCPUs (Intel Xeon).", "r²SCAN+rVV10 single point, 2 runs (60 atoms, 18 k-points, spin-polarised): 13 s each on 16 vCPUs (AMD EPYC).", "r²SCAN+rVV10 relaxation, 4 runs (60 atoms): from 8 s (12 k-points, 3 steps) to 40 s (12 k-points, 10 steps) on 16 vCPUs, summing to 1.9 min.", "r²SCAN+rVV10 single point with band energies, 3 runs (60 atoms, 18 k-points): from 11 s (bands at 15 k-points) to 53 s (bands at 93 k-points) on 16 vCPUs, summing to 80 s.", "Together these used 60 vCPU-minutes."]}}